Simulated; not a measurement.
{"formula": "Ca3Pd2Ga2", "space_group": "Pbcm", "property": "Bader charges", "method": {"name": "r²SCAN, with Bader's analysis of the density", "program": "our DFT code", "known_error": "In our tests on over 100 crystals, our DFT code's and VASP's mean charges of an element differed by 0.01 e in the median, and by about 0.3 e at most, in perchlorates, where our DFT code's match a calculation with all the electrons."}, "notes": ["Sites are numbered by element in the order of the structure's list, and are given only where an element's atoms differ by 0.05 e or more.", "A Bader charge is not an oxidation state: in a salt it's usually smaller, and in an alloy it also counts how the atoms share the space.", "Our own script averages the atoms' charges, and gives any maximum of the density on a bond between two like atoms of a non-metal or metalloid to those atoms.", "Electrons between the atoms, as in an electride, count as an atom's unless the density has a maximum there."], "values": {"mean_charges_e": {"Ca": 1.35, "Pd": -1.31, "Ga": -0.71}, "charges_of_unlike_sites_e": {"Ga1": -0.33, "Ga2": -1.1}, "mean_basin_volumes_Å3": {"Ca": 15.1, "Pd": 28.4, "Ga": 28.0}}, "structure": {"cell": {"a": 5.777, "b": 7.904, "c": 13.84}, "sites": [["Ca", "4d", 0.1365, 0.2436, 0.25], ["Ca", "8e", 0.3591, 0.6064, 0.5992], ["Pd", "8e", 0.1323, 0.5321, 0.0916], ["Ga", "4c", 0.1276, 0.25, 0], ["Ga", "4d", 0.3506, 0.5937, 0.25]], "relaxed_in": "r²SCAN", "starting_structure": "a calculated one from the Materials Project"}, "ground_state": {"method": "r²SCAN", "program": "our DFT code", "energy_above_hull_meV_per_atom": 0, "magnetic_order": "none"}, "run_times": {"this_property": ["Our DFT code, r²SCAN single point with Bader charges (28 atoms, 140 k-points): 48 s on 16 vCPUs (AMD EPYC)."]}}